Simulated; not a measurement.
{"formula": "Mg2Zr2NiPtZn2", "space_group": "P-4m2", "property": "electric field gradients and quadrupole couplings", "method": {"name": "r²SCAN", "program": "our DFT code", "known_error": "These runs use's own PAW data, which differ from the ground state's."}, "notes": ["The gradients are for atoms at rest. Vzz is the tensor's principal value of largest size. A coupling is the size of eQVzz/h, for the isotope's tabulated quadrupole moment Q (Stone, IAEA, INDC(NDS)-0833, 2021). A site's number counts its element's sites in the structure's order.", "Spin–orbit coupling is left out, which can move the gradients at and beside Pt. In our tests it moved some heavy elements' by next to nothing, and Bi's in Bi₂Se₃ by over half.", "We haven't compared a gradient at Pt with measurement, so the known error doesn't cover it."], "caution": "Some of these results are doubtful; see the notes after them.", "values": {"sites": {"Mg": {"Vzz_1e21_V_per_m2": -0.09, "asymmetry": 0.34, "isotope": "25Mg", "quadrupole_coupling_size_MHz": 0.419, "highest_NQR_line_MHz": 0.123}, "Zr": {"Vzz_1e21_V_per_m2": 1.58, "asymmetry": 0.98, "isotope": "91Zr", "quadrupole_coupling_size_MHz": 6.74, "highest_NQR_line_MHz": 1.79}, "Ni": {"Vzz_1e21_V_per_m2": 0.17, "asymmetry": 0.0, "isotope": "61Ni", "quadrupole_coupling_size_MHz": 0.685, "highest_NQR_line_MHz": 0.342}, "Pt": {"Vzz_1e21_V_per_m2": -1.05, "asymmetry": 0.0, "Vzz_axis": "along c"}, "Zn1": {"Vzz_1e21_V_per_m2": 1.35, "asymmetry": 0.0, "isotope": "67Zn", "quadrupole_coupling_size_MHz": 3.99, "highest_NQR_line_MHz": 1.2}, "Zn2": {"Vzz_1e21_V_per_m2": -1.25, "asymmetry": 0.0, "isotope": "67Zn", "quadrupole_coupling_size_MHz": 3.67, "highest_NQR_line_MHz": 1.1}}}, "structure": {"cell": {"a": 4.542, "c": 6.446}, "sites": [["Mg", "2g", 0, 0.5, 0.247], ["Zr", "2g", 0, 0.5, 0.7581], ["Ni", "1a", 0, 0, 0], ["Pt", "1c", 0.5, 0.5, 0.5], ["Zn", "1b", 0.5, 0.5, 0], ["Zn", "1d", 0, 0, 0.5]], "relaxed_in": "r²SCAN", "starting_structure": "a calculated one from the Open Quantum Materials Database"}, "ground_state": {"method": "r²SCAN", "program": "our DFT code", "energy_above_hull_meV_per_atom": 52, "magnetic_order": "none"}, "notes_on_the_results": {"notes": ["By Löwdin's projections in our DFT code, Pt's d orbitals hold 9.11 electrons, and dxy + dx²−y² − (dxz + dyz)/2 − dz² is +0.01, with z along the axis of Vzz. These counts move charge from anions to cations, so they compare only between sites with like neighbours, and to about 0.03 electron. A positive imbalance makes Vzz more positive, but uneven p orbitals, which aren't counted, often outweigh it.", "The gradient at Pt is what is left of large parts that cancel.", "The gradient at Ni is less sure than the known error says. In our repeats of gradients over 0.3 × 10²¹ V/m² that passed our other checks, our DFT code's and VASP's sizes differed by over a quarter at 17 of 48 sites of Ni, against 4% of the sites of most other elements.", "At Mg, Zr, Ni, Zn1 and Zn2, a coarser mesh of k-points may change the gradient by up to a quarter, or by 0.04 × 10²¹ V/m² where it is small.", "Where the asymmetry is near 1, Vzz's sign and axis say little."]}, "run_times": {"this_property": ["Our DFT code, r²SCAN single point with electric field gradients (8 atoms, 2,916 k-points): 2.8 min on 4 vCPUs (Intel Xeon).", "Our DFT code, r²SCAN single point with electric field gradients on a coarser k-mesh as a check (8 atoms, 1,372 k-points): 76 s on 4 vCPUs (Intel Xeon).", "Our DFT code, r²SCAN single point (8 atoms, 640 k-points): 39 s on 4 vCPUs (AMD EPYC).", "Together these used 19 vCPU-minutes."]}}